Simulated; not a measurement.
{"formula": "GaAl3As4", "space_group": "P-43m", "property": "core-level shift in X-ray photoemission", "of": {"line": "Ga 2p", "reference": "gallium, in space group 64"}, "method": {"name": "r²SCAN without spin–orbit coupling, with a core electron taken out of one atom in a supercell of 32 atoms, and the valence electrons relaxed (ΔSCF). Our own script subtracts the reference crystal's result", "program": "VASP 6.6.1, with our DFT code and pydefect 0.10.1 for a charged supercell's images", "known_error": "In our tests on 31 lines of mostly covalent crystals with a gap and no oxygen or halogen, it missed the measured shifts by 0.3 eV on average, usually too high, and by about 0.9 in diamond, AlN and ZnS, while in ionic oxides most shifts were about 1 eV too high."}, "notes": ["The hole leaves the supercell charged. The screening part includes a correction of +0.26 eV for its periodic images, with the electrons' permittivity of 9.0 that our DFT code gives in r²SCAN.", "Counted from the valence band's top, as the known error's measurements of such crystals are too, a shift tells as much of that top as of the atom's charge. Counted from the Fermi level, as most spectra are, the line would lie higher by up to that top's real distance from the conduction band. The top is r²SCAN's, whose error differs between kinds of state, so a small shift between two crystals with unlike tops may be the functional's.", "A positive shift is a higher binding energy than the reference's. The initial-state part is from the level's depth in the ground state, and the screening part is positive where the hole is screened less well than in the reference. Satellites, vibrations and surfaces are left out.", "The level's depth is from the crystal's own cell, and the screening part from two runs of the supercell with the same settings, with the hole and without. There the hole's atom is a species of its own, and the others may have softer PAW files.", "The reference was calculated at its measured structure.", "The remaining notes are on the crystal's structure and ground state.", "The gap in r²SCAN is typically 20 to 30% too narrow, by our tests."], "values": {"binding_energy_from_the_valence_band_top_eV": 1116.42, "binding_energy_shift_eV": 0.02, "initial_state_part_eV": -0.64, "screening_part_eV": 0.65, "counted_from": "the valence band's top", "reference_counted_from": "the Fermi level"}, "structure": {"cell": {"a": 5.677}, "sites": [["Ga", "1a", 0, 0, 0], ["Al", "3c", 0, 0.5, 0.5], ["As", "4e", 0.2504, 0.2504, 0.2504]], "relaxed_in": "r²SCAN", "starting_structure": "an ordered model of a disordered alloy, made by putting other elements into a structure from the Materials Project or the Crystallography Open Database and relaxing it with the learned potential PET-OMat"}, "ground_state": {"method": "r²SCAN", "program": "our DFT code", "energy_above_hull_meV_per_atom": 3, "magnetic_order": "none"}, "run_times": {"this_property": ["Our DFT code, r²SCAN DFPT permittivity and Born charges with their ground state (8 atoms, 5×5×5 k-mesh, 5×5×5 k-mesh for the density and further k-points of its own for the field's response): 31 s on 4 vCPUs (AMD EPYC).", "pydefect, image-charge correction: 2 s on 4 vCPUs (AMD EPYC).", "Its runs, timed or not, include those on its reference."]}}